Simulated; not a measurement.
{"formula": "Ba2Ag3Au", "space_group": "Fmmm", "property": "Bader charges", "method": {"name": "r²SCAN, with Bader's analysis of the density", "program": "our DFT code", "known_error": "In our tests on over 100 crystals, our DFT code's and VASP's mean charges of an element differed by 0.01 e in the median, and by about 0.3 e at most, in perchlorates, where our DFT code's match a calculation with all the electrons."}, "notes": ["A Bader charge is not an oxidation state: in a salt it's usually smaller, and in an alloy it also counts how the atoms share the space.", "Our own script averages the atoms' charges, and gives any maximum of the density on a bond between two like atoms of a non-metal or metalloid to those atoms.", "Electrons between the atoms, as in an electride, count as an atom's unless the density has a maximum there.", "The values leave out spin–orbit coupling."], "structure": {"cell": {"a": 8.675, "b": 9.678, "c": 16.772}, "sites": [["Ba", "8f", 0.25, 0.25, 0.25], ["Ba", "8g", 0.2466, 0, 0], ["Ag", "8i", 0, 0, 0.3342], ["Ag", "16m", 0, 0.2483, 0.417], ["Au", "8i", 0, 0, 0.1669]], "relaxed_in": "r²SCAN", "starting_structure": "a calculated one from the Alexandria database"}, "values": {"mean_charges_e": {"Ba": 1.3, "Ag": -0.56, "Au": -0.94}, "mean_basin_volumes_Å3": {"Ba": 28.3, "Ag": 28.9, "Au": 32.8}}, "ground_state": {"method": "r²SCAN", "program": "our DFT code", "energy_above_hull_meV_per_atom": 0, "magnetic_order": "none"}, "run_times": {"this_property": ["Our DFT code, r²SCAN single point with Bader charges (12 atoms, 256 k-points): 17 s on 16 vCPUs (AMD EPYC)."]}}